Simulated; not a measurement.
{"property": "core-level binding energies and their shifts (XPS)", "surface": "bare C54-TiSi₂(001)", "species": "SiF2 (silicon difluoride), adsorbed whole. 1 of its F is bonded to 1 Ti of the surface; its Si is bonded to 2 Si of the surface. Within the slab 2 Si–Si bonds opened and 2 Si–Si bonds formed.", "structure_from": "r²SCAN+rVV10 in our DFT code relaxed it, after a search with a learned potential. It's the lowest structure found in which the adsorbate stays whole, and its reactions, which may lead lower, weren't searched for. In that functional it lies at -2.65 eV from the clean slab and the free adsorbate.", "series": ["Core levels after adsorption of SiF2 on bare silicides and aluminides, changing the compound"], "slab": "The slab was cut from the bulk crystal, with 4 atomic layers. The lowest 2 are held at the bulk's places. Here its cell has 32 Ti, 65 Si and 2 F in all, on 1.57 nm², which makes 0.64 of the added species per nm². This four-layer slab takes a slight (2×1) distortion, which is calculated and not a measured one. The clean face is metastable, as a rearranged form of a slab of 96 atoms lies about 1.1 eV lower in r²SCAN+rVV10.", "definition": "A binding energy is the energy that takes one electron out of that atom's core shell, with the other electrons relaxed and the nuclei held, as in the main line of an X-ray photoelectron spectrum (XPS). It counts from the Fermi level. For a shift from a gas, the clean face's work function is added. A shift is this line less the other, so that a positive one is a higher binding energy. Its initial-state part is the change in the depth of the shell's Kohn–Sham level without a hole, and its final-state part is the rest, which is negative where the hole is better screened. Satellites, multiplets and vibrations are left out.", "method": "Plane-wave PAW DFT in VASP 6.6.1, in r²SCAN, RPBE and PBEsol, all on that one structure, with a cutoff of 450 eV, real-space projectors, Gaussian smearing of 0.15 eV, a Γ-centred 3×3 mesh, and the Coulomb kernel cut off across the vacuum. The PAW files are Ti_sv, Si_GW and F. Each energy is the difference of two self-consistent total energies, with and without the hole (ΔSCF). The hole is spherical and has no spin, and the rest of the core is frozen. The runs have no spin. The electron goes to the Fermi level. Our own classical correction, for a charge and its mirror image with the calculated dipole, takes out the repulsion of the hole's periodic images. Charges are Bader's, from critic2, and count the hole's own. They're only a rough guide to a shift, since a hole makes its atom's basin swell, and the border between two atoms of one element moves easily. So a species' gain of Bader electrons overstates what the hole draws from the slab, most of all where its atom is bonded to the surface. A bond here is a distance within about 0.4 Å of the sum of two covalent radii.", "scale": "The calculation gives only differences, so each functional is made to match one measured line of each element, which no shift depends on: Si 2p3/2 at 107.1 eV in SiH4 gas (our estimate from the 107.3 eV that Ozaki et al., 2016 give for Si 2p, which we take for the doublet's centre); F 1s at 694.31 eV in HF gas (as given by Beach, 1985); Ti 2p3/2 at 453.8 eV from the Fermi level in titanium (as given by the X-Ray Data Booklet).", "known_errors": "Our lab check was on faces of metals, clean and with atoms or small molecules. r²SCAN missed 19 measured shifts of the substrate's own top atoms by 0.07 eV on average, or 20% of their mean size (RPBE by 0.06 eV and PBEsol by 0.06 eV), and by 0.1 at most, and had the right sign in 15 of the 15 of 0.2 eV or more. It missed 34 binding energies by 0.20 eV on average, or 0.05% (RPBE by 0.26 eV and PBEsol by 0.27 eV), and by 0.7 at most. In a change of those from one species or surface to another it missed by 0.29 eV, or 23% of the changes' mean size. That met our own marks. It had no case like this one, with such a species on this sort of substrate, so these values' errors may be larger. The scale of Ti is set in a metallic crystal, and carries over to other materials less well. On such scales r²SCAN's binding energies of gases were off from measurements by -0.1 to +0.1 eV for Sn, -1.2 to -0.3 eV for Ti, -1.1 to -0.3 eV for Cr, +0.3 to +0.4 eV for Fe and +0.2 to +0.9 eV for Co (at most 0.3%), and no other element was tested. A distance between such a line and another element's has that error too, and shifts between like compounds should be surer. On the molecules by which we chose the PAW files, r²SCAN's shifts differed on average from those of all-electron PySCF, whose whole core relaxes, by 0.18 eV for Si (7%; 6 molecules; 0.11 eV in the final-state part alone), 0.03 eV for F (3%; 8 molecules; 0.01 eV in the final-state part alone) and 0.09 eV for Ti (3%; 3 molecules; 0.10 eV in the final-state part alone). In tests on Al, Cu or Ru, a line moved by 0.02 eV on average and 0.07 at most with the holes twice as far apart, at the same coverage (6 holes, in PBEsol); by 0.01 eV on average and 0.02 at most with a finer k-mesh (6 holes, in PBEsol); by 0.04 eV on average and 0.14 at most with a cutoff of 600 eV and exact projectors (6 holes, in r²SCAN). At the top of a tall species the holes' distance moved one by 0.11 eV. No thicker slab of a metal was tested. No shift of a surface species from a free molecule was checked against measurements, and such a one also has the error of the face's vacuum level. The lines are for this coverage, and include the field of the species in the other cells. In three PBEsol tests outside metals, a quarter of the coverage moved a line by 0.14 to 0.37 eV, or 14 to 27% of the species' change to the vacuum level. A line also depends on its structure: bonds 0.02 Å shorter moved one molecule's Hf 4f by 0.22 eV.", "substrate": {"about": "Its own lines are of a hole in a supercell of 108 atoms of the bulk crystal, at the slab's calculated lattice. The scales' crystals have lattices of their own, so even a pure metal's line can differ a little from the one that sets its scale.", "binding_energy_eV": {"Ti 2p3/2": {"r²SCAN": 453.35, "RPBE": 453.39, "PBEsol": 453.36}, "Si 2p3/2": {"r²SCAN": 98.97, "RPBE": 99.08, "PBEsol": 99.16}}, "clean_face's_work_function_eV": {"r²SCAN": 3.76, "RPBE": 3.66, "PBEsol": 3.84}, "work_function_with_the_species_in_r²SCAN_eV": 4.13}, "lines": [{"line": "Si 2p3/2", "atom": "Si1", "which_is": "Si in SiF2, bonded to 2 F, and to 2 Si of the surface", "atoms_like_it_with_itself": 1, "bond_lengths_ang": {"F": [1.6, 1.73], "surface Si": [2.28, 2.29]}, "height_over_the_clean_face's_outermost_heavy_atom_ang": 1.8, "binding_energy_eV": {"r²SCAN": 100.74, "RPBE": 100.72, "PBEsol": 100.76}, "shifts": [{"from": "the substrate's own line", "eV": {"r²SCAN": 1.77, "RPBE": 1.64, "PBEsol": 1.61}, "initial-state_part_in_r²SCAN_eV": 1.33, "final-state_part_in_r²SCAN_eV": 0.44}, {"from": "free SiF2's Si bonded to 2 F", "eV": {"r²SCAN": -5.7, "RPBE": -5.66, "PBEsol": -5.58}, "initial-state_part_in_r²SCAN_eV": -1.04, "final-state_part_in_r²SCAN_eV": -4.66}], "in_r²SCAN": {"bader_charge_without_and_with_the_hole_e": [1.0, 0.32], "species'_gain_of_bader_electrons_with_the_hole": 1.53, "correction_for_the_hole's_images_already_included_eV": 0.0}}, {"line": "F 1s", "atom": "F2", "which_is": "F in SiF2, bonded to Si, and to Ti of the surface", "atoms_like_it_with_itself": 1, "bond_lengths_ang": {"Si": [1.73], "surface Ti": [2.14]}, "height_over_the_clean_face's_outermost_heavy_atom_ang": 2.1, "binding_energy_eV": {"r²SCAN": 686.03, "RPBE": 685.87, "PBEsol": 685.97}, "shifts": [{"from": "free SiF2's F bonded to Si", "eV": {"r²SCAN": -3.42, "RPBE": -3.51, "PBEsol": -3.39}, "initial-state_part_in_r²SCAN_eV": -0.14, "final-state_part_in_r²SCAN_eV": -3.28}], "in_r²SCAN": {"bader_charge_without_and_with_the_hole_e": [-0.86, -0.11], "species'_gain_of_bader_electrons_with_the_hole": 0.85, "correction_for_the_hole's_images_already_included_eV": -0.01}}, {"line": "F 1s", "atom": "F3", "which_is": "F in SiF2, bonded to Si", "atoms_like_it_with_itself": 1, "bond_lengths_ang": {"Si": [1.6]}, "height_over_the_clean_face's_outermost_heavy_atom_ang": 3.3, "binding_energy_eV": {"r²SCAN": 686.0, "RPBE": 685.9, "PBEsol": 685.95}, "shifts": [{"from": "free SiF2's F bonded to Si", "eV": {"r²SCAN": -3.46, "RPBE": -3.49, "PBEsol": -3.42}, "initial-state_part_in_r²SCAN_eV": -0.83, "final-state_part_in_r²SCAN_eV": -2.63}], "in_r²SCAN": {"bader_charge_without_and_with_the_hole_e": [-0.86, -0.09], "species'_gain_of_bader_electrons_with_the_hole": 0.9, "correction_for_the_hole's_images_already_included_eV": -0.05}}, {"line": "Ti 2p3/2", "atom": "Ti4", "which_is": "surface Ti bonded to 8 Si, and to F of the species", "atoms_like_it_with_itself": 1, "bond_lengths_ang": {"Si": "2.57 to 3.01", "species F": [2.14]}, "height_over_the_clean_face's_outermost_heavy_atom_ang": 0.0, "binding_energy_eV": {"r²SCAN": 454.03, "RPBE": 454.02, "PBEsol": 453.99}, "shifts": [{"from": "the substrate's own line", "eV": {"r²SCAN": 0.68, "RPBE": 0.63, "PBEsol": 0.63}, "initial-state_part_in_r²SCAN_eV": 1.08, "final-state_part_in_r²SCAN_eV": -0.4}], "in_r²SCAN": {"bader_charge_without_and_with_the_hole_e": [1.33, 0.93], "correction_for_the_hole's_images_already_included_eV": 0.0}}, {"line": "Si 2p3/2", "atom": "Si5", "which_is": "surface Si bonded to 2 Si and 4 Ti, and to Si of the species", "atoms_like_it_with_itself": 2, "bond_lengths_ang": {"Si": [2.59, 2.59], "Ti": [2.64, 2.64, 2.79, 3.01], "species Si": [2.29]}, "height_over_the_clean_face's_outermost_heavy_atom_ang": 0.1, "binding_energy_eV": {"r²SCAN": 99.04, "RPBE": 99.13, "PBEsol": 99.23}, "shifts": [{"from": "the substrate's own line", "eV": {"r²SCAN": 0.07, "RPBE": 0.06, "PBEsol": 0.07}, "initial-state_part_in_r²SCAN_eV": 0.09, "final-state_part_in_r²SCAN_eV": -0.02}], "in_r²SCAN": {"bader_charge_without_and_with_the_hole_e": [-0.31, -1.22], "correction_for_the_hole's_images_already_included_eV": 0.0}}], "agreement_of_the_functionals": {"shifts_whose_sign_they_agree_on": 5, "shifts_whose_sign_they_disagree_on": 0, "other_shifts_within_0.1_eV_of_zero_in_one_or_more": 1, "their_mean_span": "0.09 eV, or 4% of the shifts' mean size"}, "clean_face's_top_atoms'_binding_energies_in_r²SCAN_eV": ["Si bonded to 2 Si and 4 Ti, 0.1 Å deep: 99.04", "Ti bonded to 8 Si, 0.1 Å deep: 453.74", "Ti bonded to 10 Si, 2.2 Å deep: 453.35", "Ti bonded to 10 Si, 2.1 Å deep: 453.68", "Si bonded to 2 Si and 5 Ti, 2.2 Å deep: 99.11"], "structure": {"about": "In Å, with z along the outward normal. The atoms with lines are numbered, and the rest of the species and the slab's nearest atoms follow.", "cell_ang": [[12.547, 0.0, 0.0], [-1.763, 12.492, 0.0], [0.0, 0.0, 20.0]], "atoms": ["Si1 0.00 0.00 0.00", "F2 1.61 0.53 0.32", "F3 -0.45 -0.15 1.53", "Ti4 2.12 0.72 -1.76", "Si5 -0.84 1.30 -1.69", "Si 0.15 -1.53 -1.69", "Si 2.50 -0.65 -3.90", "Si 1.55 1.99 -3.94", "Si -1.07 2.50 -3.97", "Si -3.36 1.87 -1.78", "Ti -0.24 -0.08 -3.86", "Ti -1.51 3.84 -1.87", "Si 1.16 3.20 -1.86", "Si 4.78 -0.03 -1.86", "Ti -2.59 -0.86 -1.88", "Si 3.72 3.02 -1.86", "Si 2.91 -2.05 -1.79", "Ti 4.25 1.49 -3.90", "Si -2.97 0.51 -3.95"]}, "run_times": ["the ground state of a slab in VASP, in PBEsol and then RPBE and then r²SCAN (99 atoms): 2,561 s on 16 vCPUs (AMD EPYC).", "a core hole of a slab in VASP, in PBEsol and then RPBE and then r²SCAN, 5 runs (99 atoms): 1,893 to 3,636 s each on 16 vCPUs (AMD EPYC, Intel Xeon)."]}